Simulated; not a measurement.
{"fragment": "HCOO", "formula": "CHO2", "covered_by": "CO*, 12 in the cell, or 8.9 a nm²", "face": "Ru(10-15)", "about": "Part of a network of reactions for the thermal atomic layer deposition of Ru on itself. The slab was cut from the crystal at rev-vdW-DF2's lattice (a = 2.711, c = 4.276 Å), and is 7.2 Å thick, with its lowest 50% of atoms held. It has narrow (0001) terraces, between steps of both close-packed sorts. In rev-vdW-DF2's tests of this slab with Cl, CO and an adatom, a finer k-mesh than the energies' moved an energy of adsorption by up to 0.01 eV (0.6%), a wider cell (where the site was the same) by 0.01 eV (0.6%), and more held layers by 0.13 eV (7.0%), where the percentages are of those energies' mean size.", "method": "Plane-wave PAW DFT in our DFT code. rev-vdW-DF2 made the structures and vibrations, from starts that learned potentials proposed, and r²SCAN+rVV10, optB88-vdW and RPBE are single points on those structures. optB88-vdW is close kin to rev-vdW-DF2, so their agreement shows little. RPBE has no dispersion, so it binds large fragments too weakly, to the slab and to each other. A star marks what is adsorbed. Energies are electronic, with no zero-point energy unless they say so. PET-MAD ran with D3 dispersion. The slab is Ru80, with its lowest 40 atoms held, in a cell of 1.35 nm² by 22.5 Å, with a dipole correction. Its k-mesh is 2×2 shifted for structures and 3×3 for energies, which are extrapolated from a Gaussian smearing of 0.2 eV. Each energy had a search for lower electronic states. rev-vdW-DF2's also tested for a magnet, and the other methods have spin only where it found one. In a bond or a structure the slab's atoms are marked (s) and the layer's (l), and z is from the slab's highest atom under the layer alone. Atoms count as bonded within 1.22 times the sum of their covalent radii plus 0.1 Å, and hollows of different stacking aren't told apart. Wavenumbers are with the slab held still, so by the reduced mass the stretch of a bond to one of its atoms is too low, by up to about half where that atom is much the lighter. The layer is held still too, so the stretch of a heavy atom's bond to one of its light atoms can be several times too low. The layer's copies are spectators, and whatever the equation names is added to them. Every structure has that same count, which stay whole on the slab but are arranged anew, and its energy is taken against the layer alone, as its own search arranged it, which needn't be the lowest way. What is added can squeeze the spectators into the rest of a small cell, which can cost more than on a wide face at this coverage. Only a metal atom that is added, bare or in a complex, may bond to spectators, and not if one of its ligands is their like. Any other bond to one counts as another species, and so as another step. Whether such a layer would form, or last at a process's temperature, isn't tested here.", "the_layer_alone_in_rev-vdW-DF2": {"copies_by_their_bonds": {"C to 2 Ru": 8, "C to 1 Ru": 4}}, "known_errors": ["Against 9 binding energies of H, O and small molecules on Ru, Rh and Ir, derived from measurements, the mean absolute error was 0.33 eV (29% of the mean size) in rev-vdW-DF2, 0.49 (43%) in r²SCAN+rVV10, 0.33 (29%) in optB88-vdW and 0.29 (25%) in RPBE. In rev-vdW-DF2, all of them were too strong. RPBE's error is mostly that of NH₃ and two alkanes, which it binds too weakly or not at all. In rev-vdW-DF2, 7 differences between them of over 0.2 eV (0.61 on average) were 25% off, and 100% had the right sign. So rev-vdW-DF2 missed our pass mark (0.2 eV and 25%, with differences under 50% off and 85% right in sign). Trends between faces are barely tested. No measured case had a halogen, a precursor or a large ligand, or was on Mo or a compound.", "That check is of clean faces. Among spectators only two values were checked, water's binding among O on Ru and CO's barrier to burning among O on Rh (with 0.44 of a layer, against the measured 0.5), and the mean absolute error was 0.18 eV (20% of the mean size) in rev-vdW-DF2, 0.33 (37%) in r²SCAN+rVV10, 0.18 (21%) in optB88-vdW and 0.27 (30%) in RPBE. These are too few for a pass.", "A lower arrangement may exist. A fragment that is no step's reactant has seldom had such a start.", "Of 161 random states and tops on covered faces, a search twice as long from another seed found one lower by over 0.1 eV for 29 (18%), by 1.12 eV at most, and only a higher one for 25. It found one for 1 of the 2 that had none.", "In 14 random cases with no spin in the narrower cells, VASP's r²SCAN+rVV10 gave the saddles' heights over their two ends within 0.008 eV of this program's on average (1.0% of their mean size), and 0.04 eV at worst."], "search": "The learned potential PET-MAD relaxed 64 starts, and then 32 changes to the lowest. Another learned potential relaxed the lowest again. DFT relaxed 5 of the proposed structures.", "reaction": "2 H2O(g) + CH4(g) → HCOO* + 3.5 H2(g)", "its_energy_eV": {"covered": {"rev-vdW-DF2": 0.95, "r²SCAN+rVV10": 0.96, "optB88-vdW": 0.78, "RPBE": 2.4, "range": "1.62 eV, 127% of their mean size (0.18 eV without RPBE)", "signs": "agree"}, "clean": {"rev-vdW-DF2": 0.05, "r²SCAN+rVV10": 0.09, "optB88-vdW": -0.08, "RPBE": 0.8}}, "rise_from_the_clean_face_eV": {"rev-vdW-DF2": 0.9, "r²SCAN+rVV10": 0.87, "optB88-vdW": 0.86, "RPBE": 1.6, "range": "0.74 eV, 70% of their mean size (0.04 eV without RPBE)", "signs": "agree"}, "in_rev-vdW-DF2": {"bonded": "O to 1 Ru (×2)", "bonded_on_the_clean_face": "O to 1 Ru (×2)", "bonds_to_the_slab_Å": {"O1–Ru(s)": [2.12], "O4–Ru(s)": [2.12]}, "own_bonds_Å": {"O1–C2": 1.27, "C2–H3": 1.11, "C2–O4": 1.27}, "bader_charge_e": -0.55, "bader_charges_e": {"O1": -1.11, "C2": 1.56, "H3": 0.12, "O4": -1.11}, "work_function_eV": {"the_layer_alone": 6.73, "with_it": 6.55}, "wavenumbers_cm-1": "118 139 170 312 327 342 744 961 1305 1313 1479 2969", "to_the_nearest_spectators_Å": ["O1–C(l) 2.84", "O4–C(l) 2.85", "O1–C(l) 3.07"], "structure_Å": "O1 0.00 0.00 1.04; C2 -0.03 1.13 1.61; H3 0.28 1.17 2.67; O4 -0.37 2.23 1.08; Ru(s) -0.64 -0.29 -0.96; Ru(s) -0.99 2.36 -0.95; C(l) -0.21 -2.83 1.00; C(l) -0.75 5.05 0.95; C(l) -2.98 -0.63 1.44"}, "run_times": ["a search for a fragment's layers with the learned potential PET-MAD (136 atoms): 5,752 s on 16 vCPUs (AMD EPYC).", "anneals by molecular dynamics, and relaxations with a learned potential, and not DFT (104 atoms): 30 s on one shared H100.", "relaxations with a learned potential, and not DFT, 2 runs (104 to 108 atoms): 3 to 5 s each on one shared H100.", "rev-vdW-DF2 relaxation of a slab in our DFT code, 10 runs (104 to 108 atoms): 216 to 1,488 s each on 16 vCPUs (AMD EPYC, Intel Xeon).", "rev-vdW-DF2 single point on a slab in our DFT code, with a search for lower electronic states, 4 runs (104 to 108 atoms): 49 to 602 s each on 16 vCPUs (AMD EPYC).", "a search for a fragment's poses with the learned potential PET-MAD (84 atoms): 513 s on 16 vCPUs (Intel Xeon).", "a search for a fragment's poses among spectators with the learned potential PET-MAD (108 atoms): 495 s on 16 vCPUs (AMD EPYC).", "r²SCAN+rVV10 single point on a slab in our DFT code, with a search for lower electronic states, 2 runs (104 to 108 atoms): 212 to 254 s each on 16 vCPUs (AMD EPYC).", "optB88-vdW single point on a slab in our DFT code, with a search for lower electronic states, 2 runs (104 to 108 atoms): 87 to 117 s each on 16 vCPUs (Intel Xeon).", "RPBE single point on a slab in our DFT code, with a search for lower electronic states, 2 runs (104 to 108 atoms): 60 to 115 s each on 16 vCPUs (AMD EPYC, Intel Xeon).", "rev-vdW-DF2 force constants of an adsorbate by finite differences in our DFT code (108 atoms): 517 s on 16 vCPUs (AMD EPYC)."]}